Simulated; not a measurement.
{"formula": "TeSe", "space_group": "P1", "property": "point defect", "of": {"defect": "Br on Se's site", "site": ["Se", "1a", 0.504, 0.23, 0.6816]}, "method": {"name": "r²SCAN+rVV10 supercell at one k-point, searched from several starting structures in PBEsol, corrected for its size, and set against HSE06's band edges", "program": "VASP 6.6.1, with our DFT code for the band edges and the permittivity, and pydefect 0.10.1 for the correction", "known_error": "Twenty donors' levels were 0.15 eV from measured ones on average, but the seven deeper than 0.1 eV were 0.4 off and the worst 1.4; formation energies were 0.5 eV off for Schottky and Frenkel pairs, nearly all in halides, and a like calculation of neutral oxygen vacancies was 0.8 eV off."}, "notes": ["Charges from +1 to −1 were calculated, in a supercell of 48 atoms whose images lie 11.5 Å apart. There, at one mean-value k-point, away from Γ, VASP relaxed 13 defect structures with PBEsol, and then, with r²SCAN+rVV10, the best at each charge that the defect held. A relaxation stops, often at its first step in the second functional, once it is predicted to gain under 4 meV more in the first or 8 meV in the second, and that gain is counted. One that runs out of steps may have up to 50 meV left. The size correction (after Kumagai and Oba) uses a static permittivity of 19 to 31 by axis. Of three sites it is on the one that is lowest at a charge of +1, by 0.09 and 0.25 eV in PBEsol. Its other charges were started only there, and on another site its levels may differ.", "Only the nearest neighbours are listed, so longer bonds may be left out.", "The remaining notes are on the crystal's structure and ground state.", "Without spin–orbit coupling, a narrow gap in r²SCAN+rVV10 of a compound of Sb, Te, Hg or Tl can be too wide as well as too narrow.", "With spin–orbit coupling a gap in r²SCAN+rVV10 is usually too narrow, so it needn't be nearer the real one than the gap without."], "caution": "Some of these results are doubtful; see the notes after them.", "values": {"host_band_gap_eV": 1.02, "stable_charges": [1, 0], "further_charges_may_be_stable": true, "transition_levels": [{"charges": "+1/0", "above_valence_band_eV": 0.73, "below_conduction_band_eV": 0.29}], "formation_energy_with_fermi_level_at_valence_band_top_eV": {"+1": 0.68, "0": 1.41}, "formation_energy_with_fermi_level_in_mid_gap_eV": 1.19, "growth_for_these_energies": {"favours_the_defect": "most", "chemical_potentials_from_elements_at_0_K_eV": {"Br": -1.08, "Se": -0.01}, "in_equilibrium_with": ["Br₂ gas at 1000 K and 1 bar", "solid Te₂Se from our own calculations", "solid TeSe₂ from the Materials Project"]}, "unpaired_electrons": {"+1": 0, "0": 1}, "capture_of_a_carrier": {"charge_before": 0, "captures": "hole", "zero_phonon_line_eV": 0.73, "relaxation_energy_eV": 0.35, "mean_phonon_energy_meV": 10, "huang_rhys_factor": 36.1, "classical_barrier_to_nonradiative_capture_eV": 0.1, "emission_peak_if_radiative_eV": 0.38, "emission_width_at_300_K_eV": 0.32}}, "structure": {"cell": {"a": 4.314, "b": 4.361, "c": 10.986, "alpha": 89.07, "beta": 89.46, "gamma": 61.12}, "sites": [["Te", "1a", 0, 0, 0], ["Te", "1a", 0.0043, 0.9924, 0.5149], ["Te", "1a", 0.7362, 0.7229, 0.336], ["Se", "1a", 0.5047, 0.2229, 0.1666], ["Se", "1a", 0.504, 0.23, 0.6816], ["Se", "1a", 0.7339, 0.7725, 0.8357]], "relaxed_in": "r²SCAN+rVV10", "starting_structure": "a calculated one from the Materials Project"}, "ground_state": {"method": "r²SCAN+rVV10", "program": "our DFT code", "energy_above_hull_meV_per_atom": 2, "magnetic_order": "none"}, "notes_on_the_results": {"notes": ["Aligned by the mean electrostatic potential, HSE06's valence-band top lies 0.19 eV below r²SCAN+rVV10's, and its conduction-band bottom 0.20 eV above r²SCAN+rVV10's, whose gap is 0.63 eV with the supercell's settings. These values leave out spin–orbit coupling, which narrows the ground state's gap by 0.14 eV. Unless it is said below, a deep level stays put while those edges move, so its depth changes by that edge's shift.", "No negative state was found to be stable in the gap (though the crossing (0/−1) lies only 0.19 eV inside the conduction band).", "At a charge of +1, it has 2 Te at 2.88 to 3.44 Å and 1 Se at 2.91 Å, where Se had 1 Se at 2.42 Å and 2 Te at 2.63 to 3.37 Å, and lies 0.3 Å off the site, and one Se atom has moved 0.8 Å away from the defect's site. At a charge of 0, with one unpaired electron and 45% of the atoms' spin on one Se, it has 1 Te at 2.72 Å and 1 Se at 3.15 Å, where Se had 1 Se at 2.42 Å and 1 Te at 2.63 Å, and lies 0.3 Å off the site.", "These energies put the crystal 2 meV per atom above its competing phases of other formulas, which is within the functional's error, so it is taken as level with them, which narrows the chemical potentials' range or fixes them.", "At a charge of 0 the defect can capture a hole from the valence-band top, which frees 0.73 eV. The atoms then move, by 6.5 amu^½ Å in mass-weighted distance, and give 0.35 eV to phonons, so the emission peaks at 0.38 eV. Of that relaxation, 0.03 eV is the correction for the cell's size, mostly for the ions' polarisation beyond it. The motion and its forces are only those within the cell. By the forces that set off that motion, the phonons' mean energy is 10 meV, and so the Huang–Rhys factor is 36. That makes the band 0.14 eV wide at half its height in the cold, and 0.32 eV at 300 K. The two states' parabolas cross 0.10 eV up, which is the classical barrier to capture without light. Any error in HSE06's gap passes into these energies. Stiff modes rule the phonons' mean energy, so the Huang–Rhys factor is a lower bound. In our tests in GaN, this method's emission peaks were 0.15 to 0.9 eV too low.", "At a charge of −1 the extra electrons spread widely from each of the search's usual starting structures that settled in PBEsol, whose conduction band lies too low. So four distorted starting structures were relaxed again at a k-point where that band lies 0.24 eV higher. The lowest structure that kept those electrons localised gave no such state back at the usual k-point, with its atoms held. A DX centre isn't ruled out.", "These numbers aren't settled, and are only for information. With the Fermi level at the valence-band top, the formation energy came out at 2.61 eV at a charge of −1.", "Br₂ is taken as no richer than at 1000 K and 1 bar, and all else is at 0 K. The supercell's shape and volume were held, and the strain around this Br reaches its images, so the formation energies may be too high or too low."]}, "run_times": {"this_property": ["Our DFT code, r²SCAN single point, 2 runs (6 atoms): 10 s (50 k-points) and 26 s (252 k-points) on 4 vCPUs (Intel Xeon).", "Our DFT code, r²SCAN single point with band energies, 5 runs (6 atoms): from 14 s (140 k-points, bands at 15 k-points) to 56 s (140 k-points, bands at 370 k-points) on 4 vCPUs, summing to 2.3 min.", "Our DFT code, r²SCAN single point with band energies (6 atoms, 140 k-points, bands at 15 k-points): 5 s on 16 vCPUs (AMD EPYC).", "Our DFT code, HSE06 single point with band energies (6 atoms, 96 k-points, bands at 7 k-points): 4.0 min on 16 vCPUs (AMD EPYC).", "Our DFT code, r²SCAN DFPT Γ-point phonons, permittivity and Born charges with their ground state (6 atoms, 252 k-points, further k-points of its own for the field's response): 3.2 min on 16 vCPUs (AMD EPYC).", "pydefect, finite-size charge corrections, 15 runs: 2 to 3 s each on 4 vCPUs (AMD EPYC), summing to 40 s.", "Its runs, timed or not, include those on the perfect crystal, and any on an element, but not those behind its hull of competing phases."]}}